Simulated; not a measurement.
{"title": "HCl breaking its H–Cl bond, on bare Ni(100)", "sort": "an etchant's dissociation", "process": "chemical etching, by neutral molecules or atoms in a vacuum, with no ions, light or solvent", "equation": "the surface + HCl(g) → Cl (on 4 Ni) + H (on 2 Ni)", "notation": "A star marks an atom that is bound to the rest of the solid, a dot a dangling bond, and (g) one molecule or atom in the gas.", "surface": "bare Ni(100).", "molecules": ["HCl, hydrogen chloride"], "series": [{"series": "A molecule breaks one of its bonds on a bare surface (the surface: bare Ni(100))", "what_changes": "the etchant", "here": "HCl"}, {"series": "A molecule breaks one of its bonds on a bare surface (the etchant: HCl)", "what_changes": "the surface and its site", "here": "bare Ni(100)"}], "method": {"slab": "The slab was cut from the bulk crystal, with 4 atomic layers. The lowest 2 are held at the bulk's places. For this record DFT relaxed all but the 32 held atoms of the slab's 64 (Ni₆₄), in a periodic cell of 9.80 by 9.80 Å at 90° (0.96 nm²) that is 22.5 Å high.", "dft": "Plane-wave PAW DFT, with a cutoff of 510 eV (around which the plane waves fade out), a 3×3 mesh of k-points centred on Γ, Gaussian smearing of 0.2 eV and a dipole correction. Each gas is one molecule in a box, at the same cutoff. Structures were converged on r²SCAN+rVV10's own forces, to 0.03 eV/Å unless a doubt says otherwise, by our optimiser, in which a learned potential only chooses the next point. Each energy is then a single point with a search for lower electronic states, magnetic ones included. That search keeps the metal's magnetic order.", "search": "Paths were searched with the potential PET-MAD (PET-MAD-S 1.6, learned from r²SCAN without spin), with D3(BJ) added. From 2 choices of reacting atoms it relaxed 80 poses with the bonds half made, tried to climb from 8 of them to saddles, and drove the bonds from 10 other starts, and found 10 paths, repeats included. One of the lowest paths was then tried in DFT. A lower path, or another reaction altogether, may exist. Any barrier between the gas and the path's start wasn't searched for in DFT. Beside those counts, a second search from 26 new starts, with another learned potential, offered DFT no further path. The lowest product was sought from poses of the whole gas, and then by 394 relaxations in another learned potential, with the fragments set down at random sites or as in like cases' products. DFT relaxed 4 of the forms that those searches gave. The times that are listed leave out those searches' runs on the potentials.", "zero_point_terms": "They are harmonic, from the vibrations of 4 atoms at and around the reacting bonds, with all the others held."}, "known_errors": ["This sort of step hasn't been checked against measurements. Where 17 saddles from the same search were set against experiments, mostly for small molecules on silicon and metals, r²SCAN+rVV10's energy from the gas was off by 0.38 eV on average (70% of their mean size), and too low in 16. In a related check of 14 measured bonds of H, O, Cl and I atoms to metals, r²SCAN+rVV10 overbound by a mean 12% (28% in the four with a halogen), where RPBE erred by 5%.", "In a random 44 steps with a whole barrier, a harder search from another seed moved that by a mean 0.04 eV (3%), and lowered no highest saddle by over 0.05 eV, but in two it found only a barrier 0.3 or 0.5 eV (5 or 48%) higher. Of eight with a partial or stray path, it lowered one by 1.05 eV (75% of those barriers' mean). Of 11 with no barrier, it gave a saddle in one. ", "Energies are electronic ones, extrapolated to no smearing, with no zero-point, thermal or entropy terms and no spin–orbit coupling. They hold for this slab and coverage, and the slab's size wasn't varied for this case."], "reacting_bonds": {"mechanism_searched": "One H–Cl bond parts. The halves were drawn towards open atoms of the surface, but are free to end anywhere, or to part further.", "site_and_mechanism": "with Cl drawn to Ni and H to Ni", "bonds_to_break": ["Cl65–H66"], "pairs_that_the_search_drew_together": ["Ni49–Cl65", "Ni50–H66"]}, "outcome": "No barrier was found along this path. DFT followed it downhill to the reacted state. It starts 0.21 eV below the reactants apart, with the gas's nearest atom 3.3 Å from one of the surface's. The lowest product found is Cl (on 4 Ni) + H (on 4 Ni).", "values": [{"quantity": "barrier from the path's start to its end", "definition": "No saddle was found, in r²SCAN+rVV10. The other methods didn't test that.", "eV": {"r²SCAN+rVV10": 0.0}}, {"quantity": "reaction energy", "definition": "The energy of the path's end less that of the reactants apart. It's negative where the step releases energy. The product is the minimum in which this path ends, and may not be the lowest.", "eV": {"r²SCAN+rVV10": -2.57, "rev-vdW-DF2": -2.06, "RPBE": -1.38}, "zero_point_term_to_add_eV": {"r²SCAN+rVV10": 0.01}}, {"quantity": "reaction energy to the lowest product found", "definition": "The energy of the same bond's splitting, to the lowest product of a separate search over sites and conformers, which a learned potential proposed and DFT relaxed. No path to that product was calculated. This case's series take this value. In it Cl65 is bonded to Ni64, Ni49, Ni61 and Ni52; H66 is bonded to Ni50, Ni62, Ni51 and Ni63.", "eV": {"r²SCAN+rVV10": -2.63, "rev-vdW-DF2": -2.14, "RPBE": -1.46}}], "states": {"about": "All of these are r²SCAN+rVV10's, unless a key names another method. An atom's number is its place in the cell, and a bonded neighbour is any atom within about 1.3 times the sum of the covalent radii, which at a saddle can be a mere contact. Energies count from the surface before the step, with any arriving gas far away. Stiff vibrations are the harmonic ones above 1300 cm⁻¹, of the atoms around the reacting bonds alone. Atoms' moments are Hirshfeld's. Where a molecule has no bound empty level, its LUMO is a state of its box. A d band's centre is taken from 10 eV below the Fermi level to 5 eV above. The dipole is the whole cell's, and is positive where its positive end is on top.", "in_order": [{"state": "the surface before the step", "is": "a minimum", "bonded_neighbours_Å": {"Ni49": "8 Ni at 2.41 to 2.45", "Ni50": "8 Ni at 2.41 to 2.45"}, "bader_charges_e": {"Ni49": -0.01, "Ni50": -0.01}, "moments_muB": {"cell": 48.78, "Ni49": 0.77, "Ni50": 0.78}, "work_function_eV": 5.03, "d_band_centres_from_the_fermi_level_eV": {"Ni49": -1.76, "Ni50": -1.77}, "cell's_moment_by_method_muB": {"r²SCAN+rVV10": 48.8, "rev-vdW-DF2": 42.5, "RPBE": 43.7}, "dipole_e_Å": 0.0}, {"state": "the arriving gas", "is": "a molecule of HCl", "lengths_Å": {"Cl65–H66": 1.28}, "stiff_vibrations_per_cm": [2972], "bonded_neighbours_Å": {"Cl65": "H66 1.28", "H66": "Cl65 1.28"}, "bader_charges_e": {"Cl65": -0.29, "H66": 0.29}, "homo_lumo_gap_eV": {"r²SCAN+rVV10": 7.77}}, {"state": "the path's start", "is": "no minimum, but the point from which DFT's free relaxation began, as the potential's search placed it", "energy_eV": -0.21, "lengths_Å": {"Cl65–H66": 1.28, "Ni49–Cl65": 3.65, "Ni50–H66": 3.3}}, {"state": "the path's end", "is": "a minimum", "energy_eV": -2.57, "lengths_Å": {"Cl65–H66": 3.81, "Ni49–Cl65": 2.38, "Ni50–H66": 3.01}, "stiff_vibrations_per_cm": [1337], "bonded_neighbours_Å": {"Ni49": "Cl65 2.38, 8 Ni at 2.39 to 2.53", "Ni50": "Cl65 2.38, 8 Ni at 2.39 to 2.53", "Cl65": "Ni53 2.37, Ni54 2.37, Ni49 2.38, Ni50 2.38", "H66": "Ni61 1.62, Ni62 1.62"}, "bader_charges_e": {"Ni49": 0.16, "Ni50": 0.16, "Cl65": -0.55, "H66": -0.27, "sum over the atoms from the gas": -0.82}, "moments_muB": {"cell": 48.65, "Ni49": 0.79, "Ni50": 0.79, "Cl65": 0.08, "H66": -0.01}, "work_function_eV": 5.01, "dipole_e_Å": 0.02, "other_bonds_since_the_reactants": "Ni50–Cl65, Ni53–Cl65, Ni54–Cl65, Ni61–H66 and Ni62–H66 formed"}]}, "structures": {"about": "Positions in Å of the reacting groups and the atoms that hold them, with the vacuum along +z. The minima and saddles are r²SCAN+rVV10's. The slab is periodic in its plane, so two bonded atoms may be printed a cell apart.", "the path's start": "Ni49 4.90 4.90 11.19; Ni50 4.90 7.36 11.19; Ni53 7.36 4.90 11.18; Ni54 7.35 7.35 11.18; Ni61 2.45 4.90 11.18; Ni62 2.45 7.35 11.18; Cl65 5.26 6.22 14.57; H66 4.19 6.90 14.38", "the path's end": "Ni49 4.87 4.86 11.22; Ni50 4.87 7.39 11.22; Ni53 7.39 4.86 11.24; Ni54 7.39 7.39 11.24; Ni61 2.43 4.92 11.20; Ni62 2.43 7.34 11.19; Cl65 6.13 6.13 12.80; H66 2.35 6.13 12.27"}, "run_times": ["search for the step's paths with the learned potential PET-MAD and D3(BJ) (66 atoms): 363 s on 16 vCPUs (AMD EPYC).", "starts for a second search with the learned potential PET-MAD and D3(BJ) (66 atoms): 140 s on 8 vCPUs (Intel Xeon).", "searches for saddles and their ends with a learned potential, and not DFT (66 atoms): 16 s on one shared H100.", "r²SCAN+rVV10 relaxation, with the learned potential PET-MAD choosing the steps, 5 runs (64 to 66 atoms): 1,720 to 3,192 s each on 16 vCPUs (AMD EPYC 9755, Intel Xeon).", "r²SCAN+rVV10 single point, with a search for lower electronic states, 7 runs (64 to 66 atoms): 1,130 to 2,179 s each on 16 vCPUs (AMD EPYC, AMD EPYC 9755, Intel Xeon, Intel Xeon 6975P-C, Intel Xeon Platinum 8488C).", "r²SCAN+rVV10 relaxation of a molecule in the DFT code, with the learned potential PET-MAD choosing the steps (2 atoms): 11 s on 8 vCPUs (AMD EPYC).", "r²SCAN+rVV10 single point of a molecule in the DFT code, with a search for lower electronic states (2 atoms): 14 s on 8 vCPUs (AMD EPYC).", "r²SCAN+rVV10 search for saddles and their ends in the DFT code, with the learned potential PET-MAD choosing the steps (66 atoms): 7,617 s on 16 vCPUs (Intel Xeon).", "rev-vdW-DF2 single point, with a search for lower electronic states, 3 runs (64 to 66 atoms): 156 to 380 s each on 16 vCPUs (AMD EPYC, Intel Xeon, Intel Xeon Platinum 8488C).", "RPBE single point, with a search for lower electronic states, 3 runs (64 to 66 atoms): 297 to 379 s each on 16 vCPUs (AMD EPYC 9755, Intel Xeon).", "rev-vdW-DF2 single point of a molecule in the DFT code, with a search for lower electronic states (2 atoms): 8 s on 8 vCPUs (AMD EPYC).", "RPBE single point of a molecule in the DFT code, with a search for lower electronic states (2 atoms): 5 s on 8 vCPUs (AMD EPYC).", "r²SCAN+rVV10 force constants by finite differences in the DFT code, 2 runs (64 to 66 atoms): 1,938 to 2,198 s each on 16 vCPUs (AMD EPYC, Intel Xeon).", "r²SCAN+rVV10 force constants by finite differences in the DFT code (2 atoms): 21 s on 8 vCPUs (AMD EPYC)."]}